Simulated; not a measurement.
{"formula": "BaB2S4", "space_group": "P2_1/c", "property": "Bader charges", "method": {"name": "r²SCAN, with Bader's analysis of the density", "program": "our DFT code", "known_error": "In our tests on over 100 crystals, our DFT code's and VASP's mean charges of an element differed by 0.01 e in the median, and by about 0.3 e at most, in perchlorates, where our DFT code's match a calculation with all the electrons."}, "notes": ["A Bader charge is not an oxidation state: in a salt it's usually smaller, and in an alloy it also counts how the atoms share the space.", "Our own script averages the atoms' charges, and gives any maximum of the density on a bond between two like atoms of a non-metal or metalloid to those atoms.", "The remaining notes are on the crystal's structure and ground state.", "The gap in r²SCAN is typically 20 to 30% too narrow, by our tests."], "caution": "The crystal's structure or ground state is in some doubt; see the notes after the results.", "values": {"mean_charges_e": {"Ba": 1.54, "B": 1.64, "S": -1.2}, "mean_basin_volumes_Å3": {"Ba": 26.9, "B": 3.7, "S": 27.0}}, "structure": {"cell": {"a": 6.811, "b": 14.491, "c": 6.16, "beta": 110.57}, "sites": [["Ba", "4e", 0.1889, 0.1027, 0.316], ["B", "4e", 0.2748, 0.7296, 0.8087], ["B", "4e", 0.4625, 0.5848, 0.5594], ["S", "4e", 0.0987, 0.7354, 0.9959], ["S", "4e", 0.2813, 0.0093, 0.8503], ["S", "4e", 0.3611, 0.603, 0.8096], ["S", "4e", 0.4782, 0.1951, 0.0686]], "relaxed_in": "r²SCAN", "starting_structure": "a guess, made by putting other elements into another crystal's structure, and relaxing or resizing it with learned potentials"}, "ground_state": {"method": "r²SCAN", "program": "our DFT code", "energy_above_hull_meV_per_atom": 12, "magnetic_order": "none"}, "notes_on_the_results": {"notes": ["The remaining notes are on the crystal's structure and ground state.", "The crystal lies 12 meV per atom above another structure of this formula, a measured one (COD 1510637) in space group Cc."]}, "run_times": {"this_property": ["Our DFT code, r²SCAN single point with Bader charges (28 atoms, 72 k-points): 23 s on 16 vCPUs (AMD EPYC)."]}}